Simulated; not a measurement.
{"formula": "YNi2", "space_group": "Fd-3m", "property": "optical response and colour of a metal", "method": {"name": "r²SCAN", "program": "dft", "known_error": "In our tests on 21 metals, its reflectance near 633 nm missed the measured one by 4 percentage points in the median, but by 19 to 28 in copper, TiN and AuAl₂, and in an earlier test by 38 in VN."}, "notes": ["The spectrum is that of independent particles, without local fields or spin–orbit coupling. The free electrons' damping isn't calculated, but taken as 0.1 eV. The transitions between bands are smeared by 0.1 eV, and their lifetimes, which would smooth peaks and dips, are left out.", "A reflectance is a flat surface's at normal incidence, and the colour is that of its mirror reflection in daylight. They and ε are means over polarisations. The film is free-standing and has that mean ε, and the sunlight is AM1.5G. The sphere is far smaller than the wavelength, and a value for a range is a mean over photon energy. The dip is the lowest clear local minimum from 390 to 750 nm, and its place is only rough.", "The lowest plasmon is taken as the first energy at which ε₁ rises through zero with an ε₂ under 2, or under 5 if that zero is sharp. The strongest peak of energy loss can lie far higher. Over 8 eV ε₁ often grazes zero, so the plasmon can be many eV wide, and another zero could have counted. Its energy hasn't been tested against measurement."], "values": {"unscreened_plasma_energy_of_free_electrons_eV": 3.02, "lowest_plasmon_eV": 13.0, "interband_onset_eV": null, "reflectance_percent": {"450 nm": 52, "550 nm": 64, "633 nm": 64, "650 nm": 63}, "permittivity_at_633_nm": {"ε1": -6.9, "ε2": 29}, "dip_in_reflectance": {"wavelength_nm": 460, "reflectance_percent": 52}, "interband_ε2": {"0.5 eV": 62, "0.75 eV": 77, "1 eV": 58, "1.25 eV": 34, "1.5 eV": 31, "2 eV": 27, "3 eV": 14, "5 eV": 7.4}, "plasmonic_quality_−ε1/ε2_at_633_nm": 0.24, "colour_CIELAB": {"L*": 83, "a*": -1, "b*": 8, "C*": 8}, "sunlight_absorbed_by_an_opaque_piece_percent": 37, "daylight_through_a_10_nm_film_percent": 20, "absorption_of_a_small_sphere_in_water_um2_per_um3": {"400 to 700 nm": 15, "700 to 1350 nm": 4.2}, "mean_interband_ε2_from_800_to_2500_nm": 53}, "structure": {"origin_choice": 2, "cell": {"a": 7.122}, "sites": [["Y", "8a", 0.125, 0.125, 0.125], ["Ni", "16d", 0.5, 0.5, 0.5]], "relaxed_in": "r²SCAN", "starting_structure": "a calculated one from the Materials Project"}, "ground_state": {"method": "r²SCAN", "program": "dft", "energy_above_hull_meV_per_atom": 5, "magnetic_order": "none"}, "notes_on_the_results": {"notes": ["The mean ε₁ first rises through zero at 0.42 eV, but with an ε₂ of 81 that is too damped to count as a plasmon. The lowest zero that is sharp, or has little loss, is the plasmon at 13.00 eV.", "Up to 8 eV, the mean ε₂ of the transitions between bands has a local peak of 84 at 0.8 eV. It is already over 1 at 0.3 eV, the lowest energy that is looked at, so no onset is given. A clear window, in which it stays under 1 just above the plasmon, is looked for only where the plasmon lies under 5 eV.", "The absorption of a small sphere of it in water has no strong, clear peak between 0.5 and 5 eV, but rises to 72 μm² per μm³ by 5 eV. The sphere's plasmon needs ε₁ near −3.5 and a small ε₂."]}, "run_times": {"this_property": ["r²SCAN single point with independent-particle optics (6 atoms, 9×9×9 k-mesh, 59 empty bands): 1.9 min on 4 vCPUs (AMD EPYC)."]}}